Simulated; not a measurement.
{"formula": "BaNi3(P2O7)2", "space_group": "P2_1/c", "property": "magnetic ground state among collinear orders", "method": {"name": "r²SCAN+U (U = 2.4 eV on Ni)", "program": "dft", "known_error": "On oxides and halides with a U in our tests, it told rightly whether a magnet has a net moment or is an antiferromagnet in 158 of 184, missed measured ordered moments by 0.3 μB on average, and gave an order to 10 of 11 that really have none. Its competing phases and elements may have used any of our builds. Put on one zero, their energies agreed within 0.13 meV per atom in nine of ten, but about one magnetic run in fifty ended in another state."}, "notes": ["The moments are spins alone, and a site's is that within a sphere whose radius is about 0.4 of its atom's shortest bond.", "A label such as Ni1 counts that element's sites, in the structure's order.", "In our tests on oxides of divalent Mn or Ni, the gap in r²SCAN with a U was mostly too narrow, by up to 1.8 eV."], "caution": "Some of these results are doubtful; see the notes after them.", "structure": {"cell": {"a": 7.533, "b": 7.788, "c": 9.589, "beta": 112.89}, "sites": [["Ba", "2a", 0, 0, 0], ["Ni", "2b", 0.5, 0, 0], ["Ni", "4e", 0.3177, 0.1249, 0.4759], ["P", "4e", 0.1089, 0.0518, 0.6977], ["P", "4e", 0.3977, 0.7015, 0.1952], ["O", "4e", 0.0946, 0.5167, 0.8143], ["O", "4e", 0.1307, 0.1698, 0.5806], ["O", "4e", 0.1884, 0.6337, 0.1765], ["O", "4e", 0.2359, 0.1133, 0.8596], ["O", "4e", 0.3606, 0.6275, 0.6155], ["O", "4e", 0.4784, 0.5728, 0.1146], ["O", "4e", 0.4949, 0.2066, 0.1332]], "relaxed_in": "r²SCAN+U (U = 2.4 eV on Ni)", "starting_structure": "a guess, made by putting other elements into another crystal's structure, and relaxing or resizing it with learned potentials"}, "values": {"magnetic_order": "antiferromagnetic", "kind_of_order_is_decided_in_this_method": true, "net_moment_μB_per_formula_unit": 0.0, "site_moments_μB": {"Ni1": [1.74, -1.74], "Ni2": [1.74, -1.74], "O4": [0.04, -0.04], "O6": [0.05, -0.05], "O7": [0.05, -0.05]}, "list_of_orders": [{"order": "the ground state's order (spins opposed in none of the Ni1–Ni2 pairs at 3.20 Å, all at 4.77 Å and none of the Ni2–Ni2 pairs at 5.35 Å)", "energy_meV_per_magnetic_atom": -1.9}, {"order": "spins opposed in none of the Ni1–Ni2 pairs at 3.20 Å, none at 4.77 Å and all of the Ni2–Ni2 pairs at 5.35 Å", "energy_meV_per_magnetic_atom": -1.2}, {"order": "spins opposed in none of the Ni1–Ni2 pairs at 3.20 Å, all at 4.77 Å and all of the Ni2–Ni2 pairs at 5.35 Å", "energy_meV_per_magnetic_atom": -1.1}, {"order": "spins opposed in all of the Ni1–Ni2 pairs at 3.20 Å, all at 4.77 Å and none of the Ni2–Ni2 pairs at 5.35 Å", "energy_meV_per_magnetic_atom": -0.4}, {"order": "parallel spins", "energy_meV_per_magnetic_atom": 0}]}, "ground_state": {"method": "r²SCAN+U", "program": "dft", "energy_above_hull_meV_per_atom": 0}, "notes_on_the_results": {"notes": ["By their coarse meshes of k-points, the list's energies can be several meV off.", "Spins are parallel out to 3.25 Å, and opposed in all of the Ni1–Ni2 pairs at 4.77 Å and in none at 5.04 Å. The spins form alternating (001) layers, 4.4 Å apart.", "This is the lowest state found from 19 collinear starts. The list's distances and energies, per Ni, are from rougher runs with fewer k-points, on the structure relaxed from parallel spins. With the full k-points, and relaxed only where that promised a gain, this state lies 2.0 meV per Ni below parallel spins. Relaxing this order promised next to no gain, so its structure is the one to which the parallel start relaxed. The list leaves out further states, from −0.9 up."]}}